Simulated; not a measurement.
{"formula": "NbZnAl2", "space_group": "I-4m2", "property": "optical response and colour of a metal", "method": {"name": "r²SCAN", "program": "dft", "known_error": "In our tests on 21 metals, its reflectance near 633 nm missed the measured one by 4 percentage points in the median, but by 19 to 28 in copper, TiN and AuAl₂, and in an earlier test by 38 in VN."}, "notes": ["The spectrum is that of independent particles, without local fields or spin–orbit coupling. The free electrons' damping isn't calculated, but taken as 0.1 eV. The transitions between bands are smeared by 0.1 eV, and their lifetimes, which would smooth peaks and dips, are left out.", "A reflectance is a flat surface's at normal incidence, and the colour is that of its mirror reflection in daylight. They and ε are means over polarisations. The film is free-standing and has that mean ε, and the sunlight is AM1.5G. The sphere is far smaller than the wavelength, and a value for a range is a mean over photon energy.", "The lowest plasmon is taken as the first energy at which ε₁ rises through zero with an ε₂ under 2, or under 5 if that zero is sharp. The strongest peak of energy loss can lie far higher. Over 8 eV ε₁ often grazes zero, so the plasmon can be many eV wide, and another zero could have counted. Its energy hasn't been tested against measurement."], "values": {"unscreened_plasma_energy_of_free_electrons_eV": 4.25, "least_unscreened_plasma_energy_over_polarisations_eV": 4.19, "polarisation_of_plasmon_and_onset": "none, as they are those of the mean ε", "lowest_plasmon_eV": 17.11, "interband_onset_eV": null, "reflectance_percent": {"450 nm": 45, "550 nm": 43, "633 nm": 43, "650 nm": 43}, "permittivity_at_633_nm": {"ε1": 9.8, "ε2": 15}, "interband_ε2": {"0.5 eV": 16, "0.75 eV": 18, "1 eV": 24, "1.25 eV": 17, "1.5 eV": 8.5, "2 eV": 15, "3 eV": 16, "5 eV": 18}, "colour_CIELAB": {"L*": 72, "a*": 0, "b*": -2, "C*": 2}, "sunlight_absorbed_by_an_opaque_piece_percent": 53, "daylight_through_a_10_nm_film_percent": 30, "width_of_hyperbolic_range_eV": 0.0, "absorption_of_a_small_sphere_in_water_um2_per_um3": {"400 to 700 nm": 9.5, "700 to 1350 nm": 7.1}, "mean_interband_ε2_from_800_to_2500_nm": 17}, "structure": {"cell": {"a": 3.765, "c": 8.807}, "sites": [["Nb", "2a", 0, 0, 0], ["Zn", "2c", 0, 0.5, 0.25], ["Al", "2b", 0, 0, 0.5], ["Al", "2d", 0, 0.5, 0.75]], "relaxed_in": "r²SCAN", "starting_structure": "a calculated one from the Alexandria database"}, "ground_state": {"method": "r²SCAN", "program": "dft", "energy_above_hull_meV_per_atom": 95, "magnetic_order": "none"}, "notes_on_the_results": {"notes": ["The free electrons' plasma energy is 4.25 eV (4.2 across c and 4.4 along c). The mean ε₁ first rises through zero at 0.82 eV, but with an ε₂ of 23 that is too damped to count as a plasmon. The lowest zero that is sharp, or has little loss, is the plasmon at 17.11 eV.", "Up to 8 eV, the mean ε₂ of the transitions between bands has local peaks of 24 at 1.0 eV, 21 at 3.3 eV and 20 at 5.4 eV. It is already over 1 at 0.3 eV, the lowest energy that is looked at, so no onset is given. A clear window, in which it stays under 1 just above the plasmon, is looked for only where the plasmon lies under 5 eV.", "At 633 nm, by axis, ε is 9.7 + 11i across c and 10 + 24i along c. Depending on the polarisation, it reflects 38% across c and 52% along c, a contrast of 14 points.", "Between 0.5 and 5 eV, a small sphere of it in water absorbs with its most prominent peak at 1.44 eV, where its cross-section for each volume is 11 μm² per μm³ and ε is 0.53 + 10i for the polarisation that absorbs most. By 5 eV that cross-section has risen further, to 25. The sphere's plasmon needs ε₁ near −3.5 and a small ε₂.", "From 4.93 eV to 5.50 eV, ε₁ is negative for one polarisation and positive for another, and that is the widest of several such stretches. But to count as hyperbolic it has to be larger in size than ε₂ in both, and no such range is 0.05 eV wide. Within that stretch it comes nearest at 5.31 eV, where ε is −5.0 + 20i across c and 5.2 + 21i along c."]}, "run_times": {"this_property": ["r²SCAN single point with independent-particle optics (4 atoms, 972 k-points, 486-point k-mesh for the optics, 41 bands, k·p interpolation between the k-points): 35 s on 4 vCPUs (Intel Xeon)."]}}